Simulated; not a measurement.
{"fragment": "CH2CCHC", "formula": "C4H3", "face": "Ni(111)", "about": "Part of a network of reactions for the thermal atomic layer deposition of Ni on itself. The slab was cut from the crystal at rev-vdW-DF2's lattice (a = 3.497 Å), and is 6.1 Å thick, with its lowest 50% of atoms held. It's a magnet in rev-vdW-DF2, with up to 0.7 μB on an atom, and the learned potentials that proposed its structures take no spin. In rev-vdW-DF2's tests of this slab with Cl, CO and an adatom, a finer k-mesh than the energies' moved an energy of adsorption by up to 0.01 eV (0.8%), a wider cell (where the site was the same) by 0.007 eV (0.4%), and more held layers by 0.01 eV (0.6%), where the percentages are of those energies' mean size. r²SCAN+rVV10 makes the clean slab a stronger magnet than rev-vdW-DF2 does (0.81 μB an atom against 0.65), and can stand apart on it: counted from CH₄ and H₂, it puts a C atom 0.48 eV higher, against at most 0.13 on the pure metals without spin.", "method": "Plane-wave PAW DFT. rev-vdW-DF2 made the structures and vibrations, from starts that learned potentials proposed, and r²SCAN+rVV10, optB88-vdW and RPBE are single points on those structures. optB88-vdW is close kin to rev-vdW-DF2, so their agreement shows little, and RPBE has no dispersion, so it binds large fragments too weakly. A star marks what is adsorbed. Each fragment is alone in its cell on a clean face, where a film that grows is crowded and rough. Energies are electronic, with no zero-point energy unless they say so. The slab is Ni64, with its lowest 32 atoms held, in a cell of 0.85 nm² by 22.5 Å, with a dipole correction. Its k-mesh is 2×2 shifted for structures and 3×3 shifted for energies, which are extrapolated from a Gaussian smearing of 0.2 eV. Each energy had a search for lower electronic states. rev-vdW-DF2's also tested for a magnet, and the other methods have spin only where it found one. Free molecules and solids were relaxed in rev-vdW-DF2 too, in cells and meshes of their own, and each method has one cutoff for them and the slab. Atoms count as bonded within 1.22 times the sum of their covalent radii plus 0.1 Å, and hollows of different stacking aren't told apart. Wavenumbers are with the slab held still, so by the reduced mass the stretch of a bond to one of its atoms is too low, by up to about half where that atom is much the lighter.", "search": "The learned potential PET-MAD relaxed 112 starts, which were made by docking it at random sites. It then tried 64 changes to the lowest. Another learned potential relaxed 144 more starts. DFT relaxed 2 of the proposed structures.", "known_errors": ["Against 9 binding energies of H, O and small molecules on Ru, Rh and Ir, derived from measurements, the mean absolute error was 0.33 eV (29% of the mean size) in rev-vdW-DF2, 0.49 (43%) in r²SCAN+rVV10, 0.33 (29%) in optB88-vdW and 0.29 (25%) in RPBE. In rev-vdW-DF2, all of them were too strong. RPBE's error is mostly that of NH₃ and two alkanes, which it binds too weakly or not at all. In rev-vdW-DF2, 7 differences between them of over 0.2 eV (0.61 on average) were 25% off, and 100% had the right sign. So rev-vdW-DF2 missed our pass mark (0.2 eV and 25%, with differences under 50% off and 85% right in sign). Trends between faces are barely tested. No measured case had a halogen, a precursor or a large ligand, or was on Mo or a compound.", "A random 75 early fragments were searched again, about three times as hard and from another seed. In rev-vdW-DF2 that found a state over 0.1 eV lower (3% of a mean formation energy) in 6 of them, by at most 0.8 eV. The larger ones among them had had about 50 to 65 starts on PET-MAD, where later ones have 112."], "first_starts_that_became_something_else_on_PET-MAD": {"CCH2CHC*": 2, "CHCCH2C*": 1, "cyclo[C(CH)CCH2]*": 1}, "formation_energy_eV": {"reaction": "4 CH4(g) → CH2CCHC* + 6.5 H2(g)", "rev-vdW-DF2": 4.58, "r²SCAN+rVV10": 5.18, "optB88-vdW": 4.65, "RPBE": 6.11, "range": "1.53 eV, 30% of their mean size (0.60 eV without RPBE)", "signs": "agree"}, "in_rev-vdW-DF2": {"bonded": "C to 3 Ni (×2); C to 1 Ni (×2)", "bonds_to_the_slab_Å": {"C1–Ni(s)": [1.83, 1.83, 1.93], "C2–Ni(s)": [2.07], "C4–Ni(s)": [1.91, 2.19, 2.21], "C5–Ni(s)": [2.0]}, "own_bonds_Å": {"C1–C2": 1.42, "C2–H3": 1.1, "C2–C4": 1.44, "C4–C5": 1.44, "C5–H6": 1.1, "C5–H7": 1.1}, "bader_charge_e": -0.73, "bader_charges_e": {"C1": -0.43, "C2": -0.07, "H3": 0.06, "C4": -0.24, "C5": -0.13, "H6": 0.03, "H7": 0.04}, "work_function_eV": {"clean": 5.33, "with_it": 4.81}, "d_band_centre_of_the_bonded_atoms_when_clean_eV": -1.46, "moment_of_the_cell_μB": {"clean": 41.45, "with_it": 38.91}, "largest_move_of_a_slab_atom_Å": 0.15, "wavenumbers_cm-1": "153 205 262 321 408 417 462 505 590 614 814 884 913 1065 1133 1235 1290 1403 2955 2992 3030", "poses_and_their_eV_above_it_on_the_structures_mesh": [["C to 3 Ni (×2); C to 1 Ni (×2)", 0.0], ["C to 3 Ni (×2); C to 1 Ni (×2)", 0.05]], "structure_Å": "C1 0.00 0.00 1.19; C2 0.29 -1.12 2.01; H3 -0.32 -1.39 2.88; C4 1.37 -1.98 1.57; C5 1.56 -3.31 2.08; H6 0.79 -3.74 2.74; H7 2.58 -3.64 2.32; Ni(s) -0.13 -1.52 0.02; Ni(s) -1.30 0.73 0.13; Ni(s) 1.19 0.77 0.03; Ni(s) 1.19 -3.62 0.14; Ni(s) 2.43 -1.42 0.09"}, "run_times": ["a search for a fragment's poses with the learned potential PET-MAD (71 atoms): 382 s on 16 vCPUs (AMD EPYC).", "relaxations with a learned potential, and not DFT (71 atoms): 9 s on one shared H100.", "rev-vdW-DF2 relaxation of a slab, 3 runs (64 to 71 atoms): 78 to 192 s each on 16 vCPUs (AMD EPYC, Intel Xeon).", "rev-vdW-DF2 single point on a slab, with a search for lower electronic states, 3 runs (64 to 71 atoms): 145 to 397 s each on 16 vCPUs (AMD EPYC, Intel Xeon).", "r²SCAN+rVV10 single point on a slab, with a search for lower electronic states, 2 runs (64 to 71 atoms): 550 to 1,781 s each on 16 vCPUs (Intel Xeon).", "optB88-vdW single point on a slab, with a search for lower electronic states, 2 runs (64 to 71 atoms): 135 to 158 s each on 16 vCPUs (AMD EPYC).", "RPBE single point on a slab, with a search for lower electronic states, 2 runs (64 to 71 atoms): 120 to 316 s each on 16 vCPUs (AMD EPYC, Intel Xeon).", "rev-vdW-DF2 force constants of an adsorbate by finite differences in the DFT code, 2 runs (71 atoms): 303 to 435 s each on 16 vCPUs (AMD EPYC)."]}